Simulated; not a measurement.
{"formula": "La2Ag2O2SeS", "space_group": "P4mm", "property": "large polarons", "method": {"name": "r²SCAN, by Fröhlich's model and Feynman's solution of it, from the band masses, the Born charges and the vibrations at Γ", "program": "dft", "known_error": "In our tests on six simple semiconductors and halides, the electrons' coupling lay within 20% of the value that follows from measurements in five (listed by Devreese, arXiv:cond-mat/0004497) and was half of it in CuCl (whose measured phonon we took from memory), and holes, edges of d or f bands and compounds of Pb, Bi or Po weren't tested."}, "notes": ["Spin–orbit coupling is left out. Where an edge is made of the levels of Se, other than s levels, it can change that carrier's mass severalfold, and the other values change with the mass.", "Masses are in electron masses, at the polar phonons' energy from each band edge, and α is the Fröhlich coupling. The model leaves out short-range forces, which can trap a carrier whatever its α.", "The remaining notes are on the crystal's structure and ground state.", "r²SCAN puts Cu's and Ag's filled d levels too high, so such a compound's gap is typically 0.6 to 1.1 eV too narrow, and can close."], "values": {"electron_frohlich_coupling": 1.31, "electron_polaron_binding_meV": 48, "electron_polaron_mass_m_e": 0.43, "hole_frohlich_coupling": 2.02, "hole_polaron_binding_meV": 75, "hole_polaron_mass_m_e": 1.2, "mean_longitudinal_polar_phonon_meV": 36}, "structure": {"cell": {"a": 4.099, "c": 9.262}, "sites": [["Ag", "2c", 0.5, 0, 0], ["La", "1a", 0, 0, 0.3545], ["La", "1b", 0.5, 0.5, 0.6179], ["O", "2c", 0.5, 0, 0.4868], ["Se", "1a", 0, 0, 0.7983], ["S", "1b", 0.5, 0.5, 0.1865]], "relaxed_in": "r²SCAN", "starting_structure": "a calculated one from the Open Quantum Materials Database"}, "ground_state": {"method": "r²SCAN", "program": "dft", "energy_above_hull_meV_per_atom": 1, "magnetic_order": "none"}, "notes_on_the_results": {"notes": ["ε∞ is 6.48 and ε₀ is 23.8, and 1/ε∞ − 1/ε₀, as a mean over directions, is 0.111. The longitudinal polar modes that screen most lie between 16 and 63 meV. One mean stands for them only roughly.", "Electrons, at Γ: the conductivity mass is 0.34, and α uses ⟨√m⟩² = 0.34. Summed over the polar modes, α is 1.31, and with a mean phonon of 36 meV the length √(ħ/2mω) is 17.7 Å. The polaron is bound by 47.8 meV, and its mass is 0.43.", "Holes, at Γ: the conductivity mass is 0.74, and α uses ⟨√m⟩² = 0.81, over 2 bands. Summed over the polar modes, α is 2.02, and with a mean phonon of 36 meV the length √(ħ/2mω) is 11.5 Å. The polaron is bound by 74.5 meV, and its mass is 1.2. With the band's anisotropy, the coupling is taken to add to the polaron's mass as α = 2.24 would in a round band. The bands' mixing, which is left out, would make the polaron heavier. By direction and band, the masses run from about 0.27 to 2.3 or more, so one mass stands for them only roughly."]}, "run_times": {"this_property": ["r²SCAN DFPT Γ-point phonons, permittivity and Born charges with their ground state (8 atoms, 100 k-points, further k-points of its own for the field's response): 62 s on 16 vCPUs (Intel Xeon).", "r²SCAN single point with band energies (8 atoms, 64 k-points, bands at 49 k-points): 39 s on 4 vCPUs (Intel Xeon).", "Together these used 19 vCPU-minutes."]}}